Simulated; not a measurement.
{"material": "amorphous Nb₀.₇Ti₀.₃O₁.₄₃N₀.₆₁ on Si", "family": "amorphous insulators on silicon, germanium and other cubic channels", "design": {"channel": "Si", "host": "Nb", "guest": "Ti", "share": 0.3, "nitrogen": 0.3}, "what": "one periodic stack of amorphous Nb₀.₇Ti₀.₃O₁.₄₃N₀.₆₁ and Si(001), with two interfaces", "formula": "Nb28Ti12N28O68Si88", "method": "A stack is periodic, with two abrupt interfaces on Si(001), and has no native oxide, interlayer, hydrogen or fixed charge. The insulator has just enough extra anions to take the electrons of the faces' cut bonds. The insulator was melted and quenched between the faces by the learned potential PET-MAD, with every mass set to 25 u, under restraints that keep the channel whole, its back bonds free of anions, the anions apart and the film unpolarised. Then r²SCAN relaxed it for up to about eight steps at one k-point, with the channel's inner planes held, and lined up the two sides by the potentials at their atoms. The insulator's edges are medians over 6 cells of the glass alone, which PET-MAD quenched and r²SCAN relaxed. They are from PBE0 with 1/ε∞ of exact exchange, in one snapshot of PET-MAD's zero-point and 300 K vibrations. The channel's edges are HSE06's at r²SCAN's lattice, with the valence edge raised as spin–orbit coupling raises r²SCAN's. The code is our DFT code, but for the channel's lattice and spin–orbit shift and the glass's ε∞, which are VASP's.", "check_against_measurements": {"summary": "This method failed its check, against internal photoemission from one group on 12 channels and photoemission from seven groups on silicon. Between channels, a change in the insulator's conduction edge over the channel's valence edge was 0.68 eV off (root mean square), where 0.5 was allowed and predicting no change gives 0.70. A change of insulator was 0.69 eV off for electrons, against 0.64, and 0.87 for holes, against 0.92. Without silica, both were about twice as far off as predicting no change. Against internal photoemission, the conduction edges of insulators other than silica lay 0.5 eV too low on silicon, on average, and 0.5 eV too high on germanium. Barriers for holes were 0.7 eV too high on average, and Al₂O₃'s and HfO₂'s on silicon 0.9 to 2.3 eV too high. Nine of the alloy channels weren't compared, SiGe among them. The channel's gap, which the barrier for electrons subtracts, is unchecked, as are the density, the permittivity and the bonds.", "properties": {}}, "caveats": ["The potential feels no long-range field, and it sets where the ions near the interface end up, and so the interface's dipole. Melting eight pairs again in r²SCAN moved their mean barriers by up to 0.7 eV, and the standard errors leave that out.", "A stack has a gap if r²SCAN gives it over 0.3 eV at its one k-point. The others are averaged in, and the mean is unsound if they are the majority.", "By our own rule, a cell is partly crystallised if its cations' strongest Bragg peak is over half a perfect crystal's. Glassy ones have 0.15 to 0.4 of it, and some lie between.", "The hybrid's gaps of these glasses can miss those of real films by about 2 eV either way. Silica's is 9.9 eV against a measured 8.9 (Afanas'ev and Stesmans, 2000)."], "this_stack": {"electron_barrier_ev": -0.068, "hole_barrier_ev": 2.142, "r2scan_gap_at_one_k_point_ev": 0.46}, "mean_of_all_stacks": {"electron_barrier_ev": null, "hole_barrier_ev": null, "percent_with_a_gap": 20.0}, "partly_crystallised": false, "strongest_bragg_peak_of_the_cations": 0.217, "mean_atom_of_the_channel_faces": {"bonds_to_insulator_anions": 2.0, "bonds_to_insulator_cations": 0.062, "bonds_along_the_face": 0.0, "share_with_under_four_bonds": 0.0}, "largest_force_left_ev_angstrom": 0.309, "quench_ps": 13.8, "structure_from_learned_potential": {"lattice_angstrom": [[10.88, 0.0, 0.0], [0.0, 10.88, 0.0], [0.0, 0.0, 32.037]], "sites_fractional": [["Si", 0.972, 0.9983, 0.4232], ["Si", 0.2568, 0.284, 0.4253], ["Si", 0.0205, 0.5159, 0.4239], ["Si", 0.2256, 0.7215, 0.4216], ["Si", 0.5264, 0.0189, 0.4369], ["Si", 0.7338, 0.2262, 0.4222], ["Si", 0.4686, 0.4787, 0.4214], ["Si", 0.7689, 0.7881, 0.424], ["Si", 0.1221, 0.3792, 0.3785], ["Si", 0.3721, 0.1225, 0.3912], ["Si", 0.1227, 0.881, 0.3856], ["Si", 0.3677, 0.6205, 0.3777], ["Si", 0.6223, 0.374, 0.3837], ["Si", 0.8671, 0.1239, 0.3764], ["Si", 0.6165, 0.8829, 0.384], ["Si", 0.8704, 0.6278, 0.386], ["Si", 0.9987, 0.2497, 0.3384], ["Si", 0.2527, 0.002, 0.3432], ["Si", 0.999, 0.7513, 0.3418], ["Si", 0.2471, 0.4976, 0.3362], ["Si", 0.4956, 0.2448, 0.3426], ["Si", 0.7425, 0.9957, 0.3377], ["Si", 0.4994, 0.7511, 0.3404], ["Si", 0.7486, 0.5012, 0.3418], ["Si", 0.125, 0.125, 0.2971], ["Si", 0.375, 0.375, 0.2971], ["Si", 0.125, 0.625, 0.2971], ["Si", 0.375, 0.875, 0.2971], ["Si", 0.625, 0.125, 0.2971], ["Si", 0.875, 0.375, 0.2971], ["Si", 0.625, 0.625, 0.2971], ["Si", 0.875, 0.875, 0.2971], ["Si", 0.0, 0.0, 0.2547], ["Si", 0.25, 0.25, 0.2547], ["Si", 0.0, 0.5, 0.2547], ["Si", 0.25, 0.75, 0.2547], ["Si", 0.5, 0.0, 0.2547], ["Si", 0.75, 0.25, 0.2547], ["Si", 0.5, 0.5, 0.2547], ["Si", 0.75, 0.75, 0.2547], ["Si", 0.125, 0.375, 0.2122], ["Si", 0.375, 0.125, 0.2122], ["Si", 0.125, 0.875, 0.2122], ["Si", 0.375, 0.625, 0.2122], ["Si", 0.625, 0.375, 0.2122], ["Si", 0.875, 0.125, 0.2122], ["Si", 0.625, 0.875, 0.2122], ["Si", 0.875, 0.625, 0.2122], ["Si", 0.0, 0.25, 0.1698], ["Si", 0.25, 0.0, 0.1698], ["Si", 0.0, 0.75, 0.1698], ["Si", 0.25, 0.5, 0.1698], ["Si", 0.5, 0.25, 0.1698], ["Si", 0.75, 0.0, 0.1698], ["Si", 0.5, 0.75, 0.1698], ["Si", 0.75, 0.5, 0.1698], ["Si", 0.125, 0.125, 0.1273], ["Si", 0.375, 0.375, 0.1273], ["Si", 0.125, 0.625, 0.1273], ["Si", 0.375, 0.875, 0.1273], ["Si", 0.625, 0.125, 0.1273], ["Si", 0.875, 0.375, 0.1273], ["Si", 0.625, 0.625, 0.1273], ["Si", 0.875, 0.875, 0.1273], ["Si", 0.0012, 0.9978, 0.0844], ["Si", 0.2496, 0.2535, 0.0822], ["Si", 0.0036, 0.4969, 0.0832], ["Si", 0.2502, 0.7489, 0.085], ["Si", 0.4982, 0.004, 0.0834], ["Si", 0.7493, 0.2487, 0.0834], ["Si", 0.5032, 0.4955, 0.086], ["Si", 0.7522, 0.7487, 0.0854], ["Si", 0.1299, 0.3829, 0.0364], ["Si", 0.3764, 0.1285, 0.0384], ["Si", 0.1244, 0.8669, 0.0414], ["Si", 0.3806, 0.6241, 0.0458], ["Si", 0.62, 0.3697, 0.0408], ["Si", 0.8767, 0.1245, 0.0416], ["Si", 0.63, 0.8792, 0.0441], ["Si", 0.8751, 0.6199, 0.0423], ["Si", 0.0158, 0.2324, 0.9983], ["Si", 0.2231, 0.0188, 0.0016], ["Si", 0.9821, 0.7558, 0.9981], ["Si", 0.2861, 0.495, 0.9968], ["Si", 0.4801, 0.2723, 0.9929], ["Si", 0.7795, 0.9696, 0.001], ["Si", 0.5209, 0.7363, 0.0054], ["Si", 0.7211, 0.5229, 0.0024], ["O", 0.0221, 0.7017, 0.9515], ["N", 0.3049, 0.9692, 0.7288], ["O", 0.6275, 0.3895, 0.8715], ["O", 0.22, 0.0099, 0.8566], ["O", 0.3589, 0.4231, 0.6412], ["N", 0.3888, 0.858, 0.6453], ["O", 0.3815, 0.2353, 0.7113], ["Nb", 0.428, 0.8533, 0.705], ["N", 0.1113, 0.4379, 0.7644], ["O", 0.1689, 0.5685, 0.6213], ["O", 0.5021, 0.7414, 0.5376], ["Ti", 0.4837, 0.5567, 0.7596], ["Nb", 0.4528, 0.0674, 0.5391], ["O", 0.6978, 0.7731, 0.4688], ["O", 0.7666, 0.9874, 0.5319], ["N", 0.6803, 0.8181, 0.801], ["Nb", 0.8128, 0.3064, 0.8393], ["N", 0.5876, 0.4404, 0.7292], ["O", 0.4117, 0.1032, 0.8754], ["Ti", 0.367, 0.4929, 0.5824], ["N", 0.172, 0.268, 0.4724], ["Nb", 0.3, 0.3395, 0.5076], ["Nb", 0.6561, 0.856, 0.5197], ["O", 0.1709, 0.3574, 0.848], ["O", 0.282, 0.1697, 0.7987], ["O", 0.028, 0.3827, 0.6096], ["Nb", 0.6234, 0.7149, 0.8449], ["N", 0.2579, 0.3589, 0.5695], ["Nb", 0.1409, 0.0184, 0.9094], ["Ti", 0.7014, 0.0221, 0.8089], ["N", 0.5185, 0.7116, 0.7349], ["O", 0.9743, 0.993, 0.9123], ["O", 0.6905, 0.1911, 0.8147], ["N", 0.3636, 0.3864, 0.445], ["O", 0.8302, 0.9885, 0.8428], ["O", 0.8501, 0.2846, 0.7392], ["Nb", 0.3806, 0.6886, 0.9185], ["Ti", 0.0165, 0.3263, 0.9009], ["Nb", 0.6864, 0.7958, 0.7414], ["Ti", 0.9311, 0.9678, 0.7312], ["Nb", 0.9851, 0.2615, 0.4829], ["O", 0.1206, 0.6226, 0.4369], ["O", 0.8059, 0.9469, 0.6198], ["N", 0.1558, 0.1891, 0.9047], ["O", 0.8777, 0.8868, 0.4362], ["Nb", 0.7667, 0.4576, 0.7389], ["N", 0.3042, 0.0084, 0.5675], ["Nb", 0.4707, 0.3657, 0.6871], ["Nb", 0.4924, 0.7922, 0.6026], ["O", 0.0786, 0.6034, 0.8539], ["Nb", 0.2699, 0.2074, 0.8575], ["N", 0.2766, 0.5943, 0.9544], ["N", 0.5331, 0.2256, 0.9455], ["O", 0.734, 0.011, 0.9556], ["N", 0.8976, 0.6755, 0.6252], ["O", 0.7406, 0.724, 0.55], ["Nb", 0.185, 0.5474, 0.7228], ["Ti", 0.7142, 0.0448, 0.5823], ["Nb", 0.5662, 0.2105, 0.8908], ["O", 0.5793, 0.165, 0.5723], ["N", 0.2753, 0.7317, 0.7067], ["O", 0.0049, 0.9846, 0.6793], ["O", 0.7539, 0.4643, 0.5954], ["O", 0.3108, 0.5667, 0.8714], ["N", 0.5196, 0.9666, 0.4889], ["Ti", 0.953, 0.2282, 0.601], ["N", 0.3053, 0.8504, 0.8042], ["Nb", 0.4063, 0.9456, 0.8405], ["N", 0.8907, 0.4659, 0.6902], ["O", 0.1735, 0.6552, 0.7747], ["O", 0.6232, 0.0276, 0.8779], ["Ti", 0.6404, 0.3279, 0.5973], ["O", 0.1023, 0.4564, 0.9223], ["Nb", 0.9193, 0.8542, 0.6506], ["O", 0.4118, 0.3192, 0.8665], ["O", 0.1142, 0.1193, 0.9903], ["Ti", 0.7528, 0.6305, 0.5971], ["Ti", 0.2057, 0.3461, 0.6252], ["Nb", 0.2034, 0.8278, 0.7601], ["O", 0.5248, 0.5899, 0.8991], ["O", 0.0417, 0.0859, 0.5881], ["N", 0.0952, 0.162, 0.7326], ["O", 0.9549, 0.2193, 0.6597], ["O", 0.6221, 0.6323, 0.9922], ["O", 0.4811, 0.8101, 0.8696], ["Nb", 0.4171, 0.655, 0.4957], ["Ti", 0.7355, 0.5005, 0.901], ["O", 0.3783, 0.3816, 0.9839], ["O", 0.631, 0.1272, 0.4373], ["O", 0.0734, 0.6482, 0.686], ["O", 0.3067, 0.7549, 0.4636], ["O", 0.9643, 0.2724, 0.9526], ["O", 0.3582, 0.6702, 0.5978], ["Nb", 0.2619, 0.1375, 0.7411], ["N", 0.1235, 0.8505, 0.626], ["N", 0.5889, 0.3103, 0.6505], ["O", 0.5181, 0.431, 0.5747], ["O", 0.7539, 0.6593, 0.8784], ["O", 0.5151, 0.0018, 0.8024], ["O", 0.5913, 0.9161, 0.7078], ["O", 0.9996, 0.0899, 0.4621], ["N", 0.3391, 0.5283, 0.5205], ["O", 0.046, 0.9012, 0.766], ["O", 0.6151, 0.6975, 0.626], ["Nb", 0.1883, 0.0215, 0.6096], ["O", 0.1321, 0.4078, 0.6821], ["O", 0.2483, 0.9678, 0.9541], ["O", 0.4616, 0.7828, 0.9612], ["N", 0.7604, 0.2074, 0.8949], ["O", 0.2229, 0.18, 0.6367], ["N", 0.8458, 0.8337, 0.7037], ["O", 0.7595, 0.6311, 0.7405], ["O", 0.3559, 0.4842, 0.8004], ["Nb", 0.7909, 0.0429, 0.8991], ["O", 0.3545, 0.4995, 0.7194], ["Ti", 0.4565, 0.4868, 0.8549], ["Nb", 0.2278, 0.7236, 0.6444], ["Nb", 0.9872, 0.5312, 0.6473], ["O", 0.7609, 0.477, 0.9565], ["O", 0.7963, 0.4369, 0.7965], ["N", 0.8756, 0.4264, 0.8827], ["Nb", 0.1808, 0.5025, 0.815], ["O", 0.7823, 0.0063, 0.7575], ["O", 0.8157, 0.2631, 0.4624], ["O", 0.8807, 0.8628, 0.9902], ["O", 0.2329, 0.7721, 0.9006], ["O", 0.7881, 0.2061, 0.5944], ["O", 0.9634, 0.2374, 0.8454], ["N", 0.5748, 0.9313, 0.5747], ["O", 0.9696, 0.264, 0.5378], ["Nb", 0.1253, 0.6246, 0.9107], ["N", 0.5597, 0.5812, 0.8148], ["Nb", 0.9969, 0.2949, 0.7103], ["O", 0.5236, 0.5752, 0.4575], ["N", 0.4094, 0.2087, 0.5106], ["O", 0.983, 0.4357, 0.4644]]}, "structure_after_r2scan": {"lattice_angstrom": [[10.88, 0.0, 0.0], [0.0, 10.88, 0.0], [0.0, 0.0, 32.037]], "sites_fractional": [["Si", 0.9751, 0.9965, 0.4218], ["Si", 0.2622, 0.2813, 0.4237], ["Si", 0.0255, 0.5155, 0.4233], ["Si", 0.2283, 0.7204, 0.4218], ["Si", 0.5349, 0.0181, 0.4354], ["Si", 0.738, 0.2262, 0.421], ["Si", 0.4721, 0.4786, 0.4202], ["Si", 0.7757, 0.7861, 0.4221], ["Si", 0.1255, 0.3786, 0.3782], ["Si", 0.376, 0.1198, 0.3913], ["Si", 0.1266, 0.88, 0.3857], ["Si", 0.3694, 0.6207, 0.3777], ["Si", 0.626, 0.3743, 0.3835], ["Si", 0.8696, 0.1226, 0.3759], ["Si", 0.6213, 0.8809, 0.3835], ["Si", 0.8748, 0.6253, 0.3856], ["Si", 0.9997, 0.2502, 0.3381], ["Si", 0.2541, 0.0018, 0.3426], ["Si", 0.0011, 0.7514, 0.3415], ["Si", 0.2486, 0.4988, 0.3358], ["Si", 0.4975, 0.2451, 0.3424], ["Si", 0.7439, 0.9961, 0.3371], ["Si", 0.5003, 0.7514, 0.3401], ["Si", 0.7502, 0.5015, 0.3411], ["Si", 0.125, 0.125, 0.2971], ["Si", 0.375, 0.375, 0.2971], ["Si", 0.125, 0.625, 0.2971], ["Si", 0.375, 0.875, 0.2971], ["Si", 0.625, 0.125, 0.2971], ["Si", 0.875, 0.375, 0.2971], ["Si", 0.625, 0.625, 0.2971], ["Si", 0.875, 0.875, 0.2971], ["Si", 0.0, 0.0, 0.2547], ["Si", 0.25, 0.25, 0.2547], ["Si", 0.0, 0.5, 0.2547], ["Si", 0.25, 0.75, 0.2547], ["Si", 0.5, 0.0, 0.2547], ["Si", 0.75, 0.25, 0.2547], ["Si", 0.5, 0.5, 0.2547], ["Si", 0.75, 0.75, 0.2547], ["Si", 0.125, 0.375, 0.2122], ["Si", 0.375, 0.125, 0.2122], ["Si", 0.125, 0.875, 0.2122], ["Si", 0.375, 0.625, 0.2122], ["Si", 0.625, 0.375, 0.2122], ["Si", 0.875, 0.125, 0.2122], ["Si", 0.625, 0.875, 0.2122], ["Si", 0.875, 0.625, 0.2122], ["Si", 0.0, 0.25, 0.1698], ["Si", 0.25, 0.0, 0.1698], ["Si", 0.0, 0.75, 0.1698], ["Si", 0.25, 0.5, 0.1698], ["Si", 0.5, 0.25, 0.1698], ["Si", 0.75, 0.0, 0.1698], ["Si", 0.5, 0.75, 0.1698], ["Si", 0.75, 0.5, 0.1698], ["Si", 0.125, 0.125, 0.1273], ["Si", 0.375, 0.375, 0.1273], ["Si", 0.125, 0.625, 0.1273], ["Si", 0.375, 0.875, 0.1273], ["Si", 0.625, 0.125, 0.1273], ["Si", 0.875, 0.375, 0.1273], ["Si", 0.625, 0.625, 0.1273], ["Si", 0.875, 0.875, 0.1273], ["Si", 0.0014, 0.9985, 0.0855], ["Si", 0.2491, 0.2529, 0.0827], ["Si", 0.0032, 0.4979, 0.0836], ["Si", 0.2494, 0.75, 0.0853], ["Si", 0.4968, 0.0039, 0.0842], ["Si", 0.749, 0.2494, 0.0846], ["Si", 0.5019, 0.4971, 0.0859], ["Si", 0.7526, 0.7474, 0.0855], ["Si", 0.1292, 0.3835, 0.0374], ["Si", 0.3734, 0.1261, 0.0387], ["Si", 0.124, 0.8703, 0.0421], ["Si", 0.3774, 0.6261, 0.0454], ["Si", 0.6221, 0.3703, 0.0417], ["Si", 0.8759, 0.1247, 0.0437], ["Si", 0.6274, 0.8785, 0.0454], ["Si", 0.8772, 0.6204, 0.0417], ["Si", 0.0124, 0.2343, 0.0014], ["Si", 0.2191, 0.0198, 0.0009], ["Si", 0.9817, 0.7636, 0.9995], ["Si", 0.2849, 0.4936, 0.9973], ["Si", 0.4782, 0.2727, 0.9971], ["Si", 0.7775, 0.9713, 0.0047], ["Si", 0.5216, 0.735, 0.0063], ["Si", 0.7224, 0.5221, 0.003], ["O", 0.0318, 0.718, 0.9529], ["N", 0.3321, 0.9476, 0.734], ["O", 0.628, 0.375, 0.8678], ["O", 0.1714, 0.0432, 0.8607], ["O", 0.3749, 0.4078, 0.64], ["N", 0.3948, 0.859, 0.641], ["O", 0.4169, 0.2078, 0.7095], ["Nb", 0.4372, 0.8376, 0.7005], ["N", 0.1124, 0.4922, 0.7654], ["O", 0.1876, 0.5535, 0.6188], ["O", 0.5135, 0.7414, 0.5357], ["Ti", 0.4891, 0.5403, 0.7586], ["Nb", 0.4714, 0.0667, 0.5359], ["O", 0.7049, 0.7638, 0.467], ["O", 0.7835, 0.9788, 0.5296], ["N", 0.714, 0.806, 0.7882], ["Nb", 0.8111, 0.2999, 0.8413], ["N", 0.5967, 0.4192, 0.7305], ["O", 0.3936, 0.0956, 0.8771], ["Ti", 0.3807, 0.4857, 0.5811], ["N", 0.1779, 0.2649, 0.4709], ["Nb", 0.3071, 0.337, 0.5055], ["Nb", 0.671, 0.849, 0.5173], ["O", 0.1763, 0.3602, 0.8389], ["O", 0.3036, 0.1628, 0.7992], ["O", 0.0457, 0.3671, 0.6086], ["Nb", 0.6481, 0.7129, 0.8352], ["N", 0.2728, 0.3492, 0.5682], ["Nb", 0.1205, 0.0539, 0.9153], ["Ti", 0.7325, 0.0101, 0.801], ["N", 0.5222, 0.6894, 0.7289], ["O", 0.9545, 0.0177, 0.9172], ["O", 0.7169, 0.1746, 0.8104], ["N", 0.3677, 0.3853, 0.4441], ["O", 0.7999, 0.9581, 0.8491], ["O", 0.868, 0.2655, 0.7342], ["Nb", 0.3995, 0.6713, 0.9176], ["Ti", 0.0009, 0.3369, 0.9061], ["Nb", 0.6953, 0.7601, 0.7319], ["Ti", 0.9548, 0.9152, 0.7325], ["Nb", 0.992, 0.2599, 0.4805], ["O", 0.1238, 0.6222, 0.4376], ["O", 0.8322, 0.9412, 0.617], ["N", 0.1598, 0.2249, 0.9095], ["O", 0.8802, 0.8869, 0.4365], ["Nb", 0.778, 0.4263, 0.7363], ["N", 0.3269, 0.9964, 0.5644], ["Nb", 0.4888, 0.3493, 0.6861], ["Nb", 0.5052, 0.7904, 0.6], ["O", 0.1032, 0.6144, 0.8538], ["Nb", 0.2559, 0.2119, 0.8582], ["N", 0.2801, 0.5837, 0.9521], ["N", 0.5278, 0.2258, 0.9493], ["O", 0.7225, 0.0201, 0.9613], ["N", 0.9101, 0.666, 0.6228], ["O", 0.7522, 0.7185, 0.5485], ["Nb", 0.2032, 0.5471, 0.7193], ["Ti", 0.7323, 0.037, 0.5799], ["Nb", 0.5516, 0.2035, 0.8951], ["O", 0.5997, 0.1619, 0.5682], ["N", 0.2887, 0.7169, 0.6997], ["O", 0.027, 0.9576, 0.6843], ["O", 0.7732, 0.4582, 0.5936], ["O", 0.3357, 0.5646, 0.8655], ["N", 0.5336, 0.9628, 0.4873], ["Ti", 0.9727, 0.2152, 0.5954], ["N", 0.313, 0.8797, 0.819], ["Nb", 0.4486, 0.9498, 0.847], ["N", 0.9062, 0.4464, 0.6861], ["O", 0.2829, 0.6472, 0.7755], ["O", 0.5936, 0.0206, 0.891], ["Ti", 0.6582, 0.3225, 0.5946], ["O", 0.0876, 0.4717, 0.9221], ["Nb", 0.9401, 0.8419, 0.6468], ["O", 0.4072, 0.3116, 0.8708], ["O", 0.1086, 0.1211, 0.9882], ["Ti", 0.7644, 0.6242, 0.5953], ["Ti", 0.2247, 0.3333, 0.6239], ["Nb", 0.246, 0.8206, 0.7698], ["O", 0.5353, 0.5633, 0.9027], ["O", 0.0649, 0.0763, 0.5834], ["N", 0.1376, 0.1727, 0.7297], ["O", 0.9769, 0.1894, 0.6555], ["O", 0.6243, 0.6322, 0.9944], ["O", 0.516, 0.7929, 0.8668], ["Nb", 0.4238, 0.6538, 0.4946], ["Ti", 0.7211, 0.5, 0.901], ["O", 0.378, 0.3809, 0.9865], ["O", 0.6346, 0.1305, 0.438], ["O", 0.0856, 0.6389, 0.6814], ["O", 0.3081, 0.7518, 0.4647], ["O", 0.9521, 0.2817, 0.9575], ["O", 0.3748, 0.6622, 0.5964], ["Nb", 0.2952, 0.1272, 0.743], ["N", 0.1325, 0.8436, 0.6221], ["N", 0.6107, 0.3059, 0.6485], ["O", 0.5337, 0.4262, 0.5746], ["O", 0.7559, 0.6539, 0.8755], ["O", 0.5499, 0.9916, 0.8043], ["O", 0.6047, 0.8937, 0.7029], ["O", 0.0056, 0.0888, 0.4605], ["N", 0.3515, 0.524, 0.5205], ["O", 0.0777, 0.848, 0.7671], ["O", 0.6271, 0.6949, 0.6245], ["Nb", 0.211, 0.0108, 0.6061], ["O", 0.1453, 0.3995, 0.6818], ["O", 0.2384, 0.9727, 0.9524], ["O", 0.4662, 0.774, 0.9604], ["N", 0.7474, 0.1983, 0.8952], ["O", 0.2457, 0.1663, 0.6341], ["N", 0.8567, 0.8093, 0.6994], ["O", 0.7704, 0.5996, 0.7339], ["O", 0.3814, 0.4476, 0.8003], ["Nb", 0.7724, 0.0362, 0.9037], ["O", 0.3656, 0.4739, 0.7187], ["Ti", 0.4709, 0.4682, 0.8508], ["Nb", 0.2393, 0.7145, 0.6398], ["Nb", 0.0002, 0.5173, 0.6445], ["O", 0.7544, 0.478, 0.9559], ["O", 0.8061, 0.4168, 0.7938], ["N", 0.864, 0.4276, 0.8825], ["Nb", 0.2038, 0.5175, 0.8164], ["O", 0.8446, 0.0133, 0.7583], ["O", 0.8226, 0.2637, 0.4608], ["O", 0.8762, 0.8655, 0.9902], ["O", 0.2586, 0.761, 0.8999], ["O", 0.8066, 0.1969, 0.5934], ["O", 0.9616, 0.2353, 0.8533], ["N", 0.5946, 0.9278, 0.5743], ["O", 0.9792, 0.2609, 0.5362], ["Nb", 0.1348, 0.6358, 0.9136], ["N", 0.5737, 0.5745, 0.8125], ["Nb", 0.0125, 0.2735, 0.7028], ["O", 0.5277, 0.5739, 0.4567], ["N", 0.4171, 0.2042, 0.5084], ["O", 0.9899, 0.4349, 0.4642]]}, "definitions": "The barrier for holes is the channel's valence edge less the insulator's, and that for electrons is the insulator's conduction edge less the channel's. By our own rule, the glass's valence edge passes over one filled level for every 20 anions, which in oxides usually puts it 0.2 to 0.7 eV under the highest, and with nitrogen can put it further. Its conduction edge passes over up to as many empty levels that are spread over fewer than ten atoms.", "notes_on_the_results": {"why_null": "Most of this design's stacks have no gap, so charge can cross their interfaces and pin the line-up. The mean barriers are left null, as are those of each stack with no gap."}, "run_times": ["r²SCAN and HSE06 on the channel's crystal in our DFT code (8 atoms): 26 s on 16 vCPUs (Intel Xeon).", "melt, quench and vibrations of the glass with PET-MAD, 6 runs (104 atoms): 1,913 to 2,524 s each on 4 vCPUs (AMD EPYC).", "r²SCAN relaxation of the glass in our DFT code, 6 runs (104 atoms): 261 to 782 s each on 16 vCPUs (AMD EPYC, Intel Xeon).", "levels of the glass in our DFT code, once with HSE06 and twice with dielectric-dependent PBE0, 6 runs (104 atoms): 285 to 558 s each on 16 vCPUs (AMD EPYC, Intel Xeon).", "melt and quench of the insulator on the channel with PET-MAD, 10 runs (224 atoms): 581 to 1,327 s each on 16 vCPUs (AMD EPYC, Intel Xeon).", "r²SCAN relaxation of the stack in our DFT code, 10 runs (224 atoms): 144 to 467 s each on 16 vCPUs (AMD EPYC, Intel Xeon)."]}